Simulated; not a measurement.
{"formula": "CuFeS2", "space_group": "I-42d", "property": "sound speeds, the Debye temperature, and rough estimates of the thermal conductivity", "method": {"name": "Christoffel's equation for sound, starting from the crystal as relaxed in r²SCAN+rVV10", "program": "dft", "run_in": "r²SCAN+rVV10", "by_quantity": ["Debye temperature, longitudinal speed of sound, transverse speed of sound: r²SCAN+rVV10, from the elastic constants"], "in_general": "The elastic constants, from strained cells in the ground state's own method, give the speeds and the Debye temperature. Cahill's model gives the conductivity of a glass, and Slack's formula a rough one for the crystal, with no scattering calculated and the anharmonicity guessed from Poisson's ratio. In our test on 51 measured crystals, with r²SCAN's elastic constants, Slack's was typically off by a factor of 2.6, either way. The ground state's own program gives the stresses. Our own scripts fit the elastic constants to them, and apply the published formulas."}, "values": {"longitudinal_sound_speed_of_a_polycrystal_in_km/s": 5.32, "shear_sound_speed_of_a_polycrystal_in_km/s": 2.47, "Debye_mean_of_the_sound_speeds_in_km/s": 2.76, "highest_sound_speed_in_any_direction_in_km/s": 5.55, "lowest_sound_speed_in_any_direction_in_km/s": 2.01, "acoustic_impedance_of_a_polycrystal_in_MRayl": 22.8, "Debye_temperature_from_the_elastic_constants_in_K": 315, "least_lattice_thermal_conductivity_at_300_K_by_Cahill's_model_in_W/(m_K)": 0.76, "lattice_thermal_conductivity_at_300_K_by_Slack's_formula_in_W/(m_K)": 1.8}, "structure": {"cell": {"a": 5.242, "c": 10.348}, "sites": [["Cu", "4a", 0, 0, 0], ["Fe", "4b", 0, 0, 0.5], ["S", "8d", 0.2543, 0.25, 0.125]], "relaxed_in": "r²SCAN+rVV10", "starting_structure": "a measured one from the Crystallography Open Database"}, "notes_on_the_results": {"notes": ["Sound, from the elastic constants by the DFT code's r²SCAN+rVV10: in a polycrystal 5.32 km/s lengthwise and 2.47 in shear, from a bulk modulus of 86.7 GPa, a shear modulus of 26.1 GPa and a density of 4.29 g/cm³. Its acoustic impedance is 22.8 MRayl.", "The three waves' speeds in km/s are 5.11, 2.81 and 2.81 along a; 5.00, 2.81 and 2.81 along c. Over all directions they range from 2.01 to 5.55.", "Debye temperature: 315 K, from a mean speed of 2.76 km/s, which is over the single crystal's directions and weights the slowest waves most.", "Cahill's model gives 0.76 W/(m K) at 300 K for the conductivity that its lattice would have as a glass, which is roughly the least that it could have.", "Slack's formula gives 1.8 W/(m K) at 300 K, for 8 atoms in the primitive cell and a Grüneisen parameter of 2.25, which is only guessed from Poisson's ratio, 0.36. No scattering of phonons was calculated."]}, "run_times": {"this_calculation": ["r²SCAN+rVV10 relaxation in a fixed cell for the elastic constants, 5 runs (8 atoms, 400 k-points, spin-polarised): from 47 s (1 step) to 5.2 min (5 steps) on 16 vCPUs, summing to 15 min."]}}